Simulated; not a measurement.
{"formula": "Y3BiO7", "space_group": "Cmcm", "property": "Seebeck coefficient against doping and temperature", "of": {"carriers": "holes"}, "method": {"name": "Boltzmann equation at a constant relaxation time, on HSE06's bands with spin–orbit coupling, as our own script fitted them to its levels and r²SCAN's", "program": "The DFT code and BoltzTraP2 26.3.1", "known_error": "In our only tests with gaps over 1 eV in r²SCAN, on three oxides and TiCoSb, whose gaps reach 2.2 eV, it fell short of all 14 measured coefficients, typically by a third."}, "notes": ["BoltzTraP2 interpolated the bands from 136 k-points that symmetry leaves distinct, and misses further points near the edges by about 2 meV.", "Each mass is that of one parabolic band with as many holes and the same conductivity or Seebeck coefficient.", "The values without an axis are for grains of all orientations side by side.", "While one sign of carrier conducts, the coefficient depends on how the relaxation time changes with energy, and not on its length. The second set of values has scattering in proportion to the density of states, which in doped crystals missed measurements by more, nearly always falling short, and sometimes had the wrong sign.", "The highest power factor is sought among the dopings of 10¹⁷ to 10²¹ per cm³ that give the coefficient the carriers' own sign, and leave the Fermi level within 0.5 eV of the gap.", "Doping only moves the Fermi level in the static crystal's bands, which is crude at 10²¹ per cm³. Phonon drag and polarons are left out, and whether the crystal can be so doped or so heated isn't calculated.", "The remaining notes are on the crystal's structure and ground state.", "The gap in r²SCAN is typically 20 to 30% too narrow, by our tests."], "caution": "The crystal's structure or ground state is in some doubt; see the notes after the results.", "values": {"net_doping_per_cm3": [1e+18, 1e+19, 1e+20, 1e+21], "seebeck_coefficient_microvolt_per_K": {"300 K": [586, 389, 200, 67], "600 K": [684, 486, 292, 121], "900 K": [745, 547, 350, 166]}, "seebeck_coefficient_with_scattering_by_density_of_states_microvolt_per_K": {"300 K": [527, 330, 146, 16], "600 K": [617, 419, 225, 51], "900 K": [676, 478, 281, 94]}, "seebeck_coefficient_by_axis_microvolt_per_K": {"a": {"300 K": [585, 388, 199, 64], "600 K": [680, 482, 287, 113], "900 K": [735, 536, 339, 152]}, "b": {"300 K": [601, 403, 214, 85], "600 K": [710, 512, 317, 146], "900 K": [778, 580, 383, 200]}, "c": {"300 K": [578, 381, 192, 55], "600 K": [676, 478, 284, 120], "900 K": [748, 550, 354, 177]}}, "conductivity_over_relaxation_time_1e18_per_ohm_m_s": {"300 K": [0.017, 0.17, 1.6, 13], "600 K": [0.013, 0.13, 1.3, 9.8], "900 K": [0.0091, 0.09, 0.88, 7.2]}, "conductivity_over_relaxation_time_by_axis_1e18_per_ohm_m_s": {"a": {"300 K": [0.036, 0.36, 3.5, 26], "600 K": [0.027, 0.27, 2.6, 20], "900 K": [0.018, 0.18, 1.8, 14]}, "b": {"300 K": [0.0076, 0.076, 0.76, 7.2], "600 K": [0.0068, 0.068, 0.67, 6.0], "900 K": [0.0054, 0.054, 0.54, 4.8]}, "c": {"300 K": [0.0071, 0.07, 0.67, 4.3], "600 K": [0.005, 0.05, 0.48, 3.5], "900 K": [0.0034, 0.034, 0.33, 2.7]}}, "fermi_level_below_the_valence_band_top_eV": {"300 K": [-0.11, -0.05, 0.02, 0.14], "600 K": [-0.29, -0.17, -0.05, 0.11], "900 K": [-0.5, -0.32, -0.14, 0.06]}, "conductivity_mass_in_electron_masses": {"300 K": [1.7, 1.7, 1.7, 2.2], "600 K": [2.2, 2.2, 2.2, 2.9], "900 K": [3.1, 3.1, 3.2, 3.9]}, "seebeck_mass_in_electron_masses": {"300 K": [2.1, 2.1, 2.1, 2.3], "600 K": [2.2, 2.2, 2.2, 2.3], "900 K": [2.3, 2.3, 2.3, 2.4]}, "highest_power_factor_over_relaxation_time_1e10_W_per_m_K2_s": {"300 K": 7.2, "600 K": 16, "900 K": 20}, "doping_at_that_power_factor_per_cm3": {"300 K": 2e+20, "600 K": 5e+20, "900 K": 8e+20}, "seebeck_coefficient_at_that_power_factor_microvolt_per_K": {"300 K": 138, "600 K": 164, "900 K": 180}, "gap_of_these_bands_eV": 2.92}, "structure": {"cell": {"a": 7.518, "b": 10.638, "c": 7.605}, "sites": [["Y", "4a", 0, 0, 0], ["Y", "8g", 0.2339, 0.2644, 0.25], ["Bi", "4b", 0, 0.5, 0], ["O", "4c", 0, 0.1372, 0.25], ["O", "4c", 0, 0.4169, 0.25], ["O", "4c", 0, 0.8689, 0.25], ["O", "16h", 0.2073, 0.3736, 0.53]], "relaxed_in": "r²SCAN", "starting_structure": "a calculated one from the Alexandria database"}, "ground_state": {"method": "r²SCAN", "program": "dft", "energy_above_hull_meV_per_atom": 11, "magnetic_order": "none"}, "notes_on_the_results": {"notes": ["The bands are r²SCAN's, corrected by a fit to HSE06's own levels at 38 k-points. Near the edges the fit misses a point that is left out of it by about 6 meV, on average.", "The bands have a gap of 2.92 eV, against a gap of 1.95 eV in r²SCAN with spin–orbit coupling.", "Within 0.3 eV of their top, the valence bands have maxima at the zone-boundary point k = (0, 1, 0) (one valley), at the zone-boundary point k = (0.5, 0.5, 0) (2 valleys, 0.26 eV lower), at a point near k = (0.43, 0, 0.08) (2 valleys, 0.26 eV lower) and at Γ (one valley, 0.29 eV lower). Here k is in the reciprocal axes of the conventional cell. Valleys with a barrier of under 15 meV between them count as one.", "The remaining notes are on the crystal's structure and ground state.", "The crystal lies 11 meV per atom above another structure of this formula, one built by analogy with a form of Tb₃SbO₇, in space group P-1."]}, "run_times": {"this_property": ["r²SCAN+SOC single point with band energies, 7 runs (22 atoms, 36 k-points): from 15 s (bands at 4 k-points) to 45 s (bands at 51 k-points) on 16 vCPUs (AMD EPYC), summing to 3.1 min.", "Gaussian-process model of a hybrid's correction to the bands, 3 runs: 1 to 2 s each on 4 vCPUs (AMD EPYC), summing to 5 s.", "HSE06+SOC single point with band energies, 5 runs (22 atoms, 3×3×3 k-mesh, bands at 6 k-points, light settings): 62 s to 1.8 min each on 32 vCPUs (AMD EPYC), summing to 6.9 min.", "BoltzTraP2, band interpolation and Boltzmann transport (22 atoms, 12 bands, 136 irreducible k-points): 5 s on 4 vCPUs (AMD EPYC).", "BoltzTraP2, band interpolation and search for valleys (22 atoms, 12 bands, 136 irreducible k-points): 3 s on 4 vCPUs (AMD EPYC).", "Together these used 4.5 vCPU-hours."]}}